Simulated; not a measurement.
{"formula": "ZnCoPu2O8", "space_group": "Cmmm", "property": "relaxed structure and formation energy", "method": {"name": "r²SCAN+U (U = 2.3 eV on Co and 1 eV on Pu)", "program": "dft", "known_error": "On 18 oxides and halides of Np and Pu in our tests, each left out of the fit of its elements' energies, it missed measured formation enthalpies by 0.04 eV per atom on average, but, partly against estimated enthalpies, it put some halides 0.05 to 0.27 too low."}, "notes": ["A learned potential took the relaxation's first steps, and DFT finished it. No distortion of lower symmetry was looked for, except any that an order of spins or orbitals brings, so the crystal may be unstable against one.", "The values with spin–orbit coupling rest on a further run, with no atom moved and the spins started along c. All the others leave it out.", "The hull is built from a list of measured and predicted phases of these elements, in the same method. Most of those were relaxed by a learned potential and then loosely by DFT, which in a few left the potential's cell as it was.", "The energies of the metals with a U, and of O₂, F₂ and Cl₂, each have a shift that is fitted to measured formation enthalpies.", "The density takes Pu's mass number as 244.", "A label such as O1 counts that element's sites, in the structure's order.", "The formation energy is relative to hcp Zn, Co's fitted energy, Pu's fitted energy and O₂'s fitted energy.", "Our list of phases has no other structure of this formula, so none was compared.", "The moments on plutonium are the spins alone, without the orbital moment, which opposes the spin and is usually as large or larger. The real moments on plutonium, and their order, may be quite different, or they may vanish.", "Plutonium has no stable isotope, so this crystal is radioactive.", "Its gap is called direct or indirect in the zone of the magnetic cell, which is twice as large as the crystal's primitive cell and folds its bands.", "The formation energy isn't corrected for spin–orbit coupling.", "In our tests on oxides, the gap in r²SCAN with a U missed measured ones by 0.5 eV on average, and was about as often too wide as too narrow.", "r²SCAN+U can choose the wrong magnetic order, or give one to a crystal that really has none."], "caution": "Some of these results are doubtful; see the notes after them.", "structure": {"cell": {"a": 6.49, "b": 6.47, "c": 6.991}, "sites": [["Zn", "2a", 0, 0, 0], ["Co", "2d", 0, 0, 0.5], ["Pu", "4l", 0, 0.5, 0.2505], ["O", "4i", 0, 0.2987, 0], ["O", "4j", 0, 0.2993, 0.5], ["O", "8o", 0.2081, 0, 0.2531]], "relaxed_in": "r²SCAN+U (U = 2.3 eV on Co and 1 eV on Pu)", "before_relaxation": {"source": "a calculated one from the Alexandria database", "space_group": "Cmmm", "cell": {"a": 6.593, "b": 6.622, "c": 6.898}, "sites": [["Zn", "2a", 0, 0, 0], ["Co", "2d", 0, 0, 0.5], ["Pu", "4l", 0, 0.5, 0.2506], ["O", "4i", 0, 0.3031, 0], ["O", "4j", 0, 0.3011, 0.5], ["O", "8o", 0.2057, 0, 0.2535]]}}, "values": {"formation_energy_eV_per_atom": -2.202, "energy_above_hull_meV_per_atom": 166, "band_gap_eV": 0.92, "gap_is_direct": false, "least_direct_gap_eV": 0.99, "density_g_per_cm3": 8.38, "volume_Å3_per_atom": 12.23, "magnetic_order": "antiferromagnetic", "kind_of_order_is_decided_in_this_method": true, "net_moment_μB_per_formula_unit": 0.0, "band_gap_with_spin_orbit_eV": 0.88, "dimensions_of_bonding": 3, "is_polar": false, "nearest_neighbours_Å": {"Pu–O": 1.89, "Zn–O": 1.93, "Co–O": 1.94}, "neighbours": {"Zn": "6 O (2 at 1.93 and 4 at 2.23 Å, the nearest two 180° apart) [ZnO₆ octahedron, uneven bonds, angles 75 to 105°]", "Co": "6 O (2 at 1.94 and 4 at 2.19 Å, the nearest two 180° apart) [CoO₆ octahedron, uneven bonds, angles 76 to 104°]", "Pu": "6 O (2 at 1.89, 2 at 2.17 and 2 at 2.18 Å, the nearest two 179° apart) [PuO₆ octahedron, uneven bonds, angles 73 to 107°]", "O1": "1 Zn at 1.93 Å and 2 Pu at 2.18 Å", "O2": "1 Co at 1.94 Å and 2 Pu at 2.17 Å", "O3": "1 Pu at 1.89 Å, 1 Co at 2.19 Å and 1 Zn at 2.23 Å"}, "shortest_distances_of_other_pairs_Å": {"Pu–Pu": 3.49, "Zn–Co": 3.5, "Co–Pu": 3.68, "Zn–Pu": 3.68}, "lowest_mixture_of_other_formulas": [{"formula": "PuO2", "space_group": "Fm-3m", "share_of_atoms": 0.5, "formation_energy_eV_per_atom": -3.613, "structure_is_from": "the Materials Project"}, {"formula": "ZnCo2O4", "space_group": "Fd-3m", "share_of_atoms": 0.292, "formation_energy_eV_per_atom": -1.439, "structure_is_from": "the Materials Project"}, {"formula": "O2", "share_of_atoms": 0.125}, {"formula": "ZnO", "space_group": "P6_3mc", "share_of_atoms": 0.083, "formation_energy_eV_per_atom": -1.71, "structure_is_from": "the Materials Project"}], "energy_above_that_mixture_meV_per_atom": 166}, "notes_on_the_results": {"notes": ["Through its 6 O, Zn shares edges with 2 Co, and corners with 8 Pu. Through its 6 O, Co shares edges with 2 Zn, and corners with 8 Pu. Through its 6 O, Pu shares edges with 2 Pu, and corners with 4 Zn and 4 Co.", "An order of the f orbitals strains the crystal by up to 0.9% and shifts atoms by up to 0.06 Å, which is averaged out in the structure that is given.", "Occupations of the d and f shells' natural orbitals, out of 1 for each spin, with U = 2.3 eV on Co and 1 eV on Pu: Co, majority 1.00, 0.99 × 2, 0.98, 0.96 and minority 0.99, 0.96, 0.16, 0.08, 0.07; Pu, majority 0.99, 0.96, 0.61, 0.37, 0.34, 0.23, 0.18 and minority 0.41, 0.24, 0.19, 0.15, 0.11, 0.07, 0.01. These 5f orbitals are found without spin–orbit coupling, which would mix them, so the real states are combinations of them.", "The electrons with a U may settle in several states, and this is the lowest that a search found in this cell. The orbitals with a U have less symmetry than the starting structure, and the atoms were free to follow."]}, "run_times": {"relaxation_and_ground_state": ["The learned potential PET-OMat, first guess at the structure, which DFT may not use (12 atoms): 7 s on 4 vCPUs (AMD EPYC).", "r²SCAN+U single point, 20 runs: from 35 s (12 atoms, 72 k-points, spin-polarised) to 95 s (12 atoms, 126 k-points, spin-polarised, light settings) on 4 vCPUs (Intel Xeon), summing to 19 min.", "r²SCAN+U single point, 16 runs (spin-polarised): from 18 s (12 atoms, 72 k-points) to 48 s (24 atoms, 72 k-points, light settings) on 16 vCPUs, summing to 8.9 min.", "r²SCAN+U search for the lowest filling of the orbitals, 3 runs (spin-polarised, light settings): from 76 s (24 atoms, 12 k-points) to 3.3 min (12 atoms, 32 k-points) on 4 vCPUs (Intel Xeon), summing to 6.0 min.", "r²SCAN+U relaxation, 6 runs (spin-polarised): from 47 s (12 atoms, 126 k-points, 6 steps) to 6.5 min (12 atoms, 144 k-points, 11 steps) on 16 vCPUs, summing to 17 min.", "r²SCAN+U single point with band energies, 4 runs (24 atoms, spin-polarised): from 28 s (48 k-points, bands at 14 k-points) to 1.7 min (128 k-points, bands at 138 k-points) on 16 vCPUs (Intel Xeon), summing to 4.2 min.", "r²SCAN+U+SOC single point with band energies (24 atoms, 48 k-points, bands at 14 k-points): 9.4 min on 16 vCPUs (Intel Xeon).", "Together these used 12 vCPU-hours."]}}